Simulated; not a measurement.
{"formula": "MgCu4Sn", "space_group": "F-43m", "property": "surface energy and work function", "of": {"face": "(1 0 0)", "terminations": ["Mg, with 2 Cu at 0.88 Å beneath it as cut", "2 Cu, with Sn at 0.87 Å beneath it as cut"]}, "method": {"name": "r²SCAN on a slab", "program": "dft", "known_error": "In our r²SCAN tests, work functions were 0.2 eV too low on average and up to 0.7 (37 faces of 16 crystals), and five elements' mean surface energies within 21% of measurement; compounds' are untested."}, "notes": ["The surface stress is rough: in our test on one face of a metal, it went from 0.8 to 1.9 N/m with the mesh and the thickness.", "The cut breaks 24.6 Mg–Cu (2.90 Å), 16.4 Cu–Cu (2.48 Å), 16.4 Cu–Sn (2.90 Å) and 8.2 Mg–Sn (3.03 Å) bonds per nm², for the two new faces together.", "The slab's two sides differ, so its energy and stress are their means, and any pair of numbers is in the order of the terminations.", "The slab is bare and stoichiometric. A learned potential (PET-OMat) chose its cut and starting positions, from which r²SCAN relaxed it, with its middle held. A reconstruction may have been missed, and no other thickness was tried.", "The values leave out spin–orbit coupling."], "values": {"mean_surface_energy_J_per_m2": 1.44, "work_function_eV": [3.47, 4.36], "mean_tensile_surface_stress_averaged_over_directions_N_per_m": 1.0, "outer_atoms_move_out_from_slab_middle_A": [{"Mg": -0.2}, {"Cu": -0.16}]}, "structure": {"cell": {"a": 6.989}, "sites": [["Mg", "4a", 0, 0, 0], ["Cu", "16e", 0.6255, 0.6255, 0.6255], ["Sn", "4c", 0.25, 0.25, 0.25]], "relaxed_in": "r²SCAN", "starting_structure": "a calculated one from the Materials Project", "slab": {"atoms": 24, "thickness_A": 14.0, "surface_cell": {"a": 4.94, "b": 4.94, "gamma": 90.0}}}, "ground_state": {"method": "r²SCAN", "program": "dft", "energy_above_hull_meV_per_atom": 0, "magnetic_order": "none"}, "notes_on_the_results": {"notes": ["Another cut of this face gives 1.36 J/m²."]}, "run_times": {"this_property": ["The learned potential PET-OMat, first guess at the structure, which DFT may not use (6 atoms): 11 s on 4 vCPUs (AMD EPYC).", "The learned potential PET-OMat, screening and relaxations of candidate slabs, 3 runs (at most 112 atoms): from 46 s (1 face) to 2.6 min (7 faces) on 16 vCPUs (AMD EPYC), summing to 4.2 min.", "r²SCAN relaxation in a fixed cell, 6 runs (cell with vacuum): from 21 s (24 atoms, 64 k-points, 4 steps) to 2.0 min (48 atoms, 40 k-points, 5 steps) on 16 vCPUs (AMD EPYC), summing to 6.2 min.", "r²SCAN single point, 8 runs: from 23 s (24 atoms, 121 k-points, cell with vacuum) to 1.8 min (48 atoms, 77 k-points, cell with vacuum) on 16 vCPUs (AMD EPYC), summing to 8.1 min.", "r²SCAN single point, 3 runs (6 atoms): from 55 s (2,057 k-points) to 1.8 min (2,376 k-points) on 4 vCPUs (AMD EPYC), summing to 3.7 min.", "Together these used 5.2 vCPU-hours.", "These runs were for 6 cuts of its faces together."]}}